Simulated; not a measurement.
{"step": "tmm* + O* → CH2C(CH)CH2* + OH*", "abbreviations": {"tmm": "trimethylenemethane, C4H6"}, "face": "Mo(111)", "about": "Part of a network of reactions for the thermal atomic layer deposition of Mo on itself. The slab was cut from the crystal at rev-vdW-DF2's lattice (a = 3.149 Å), and is 9.7 Å thick, with its lowest 50% of atoms held. In rev-vdW-DF2 its surface energy is 8% above that of the lowest face that was tried, (110). In rev-vdW-DF2's tests of this slab with Cl, CO and an adatom, a finer k-mesh than the energies' moved an energy of adsorption by up to 0.03 eV (1.5%), a wider cell (where the site was the same) by 0.010 eV (0.6%), and more held layers by 0.06 eV (3.7%), where the percentages are of those energies' mean size.", "method": "Plane-wave PAW DFT in our DFT code. rev-vdW-DF2 made the structures and vibrations, from starts that learned potentials proposed, and r²SCAN+rVV10, optB88-vdW and RPBE are single points on those structures. optB88-vdW is close kin to rev-vdW-DF2, so their agreement shows little, and RPBE has no dispersion, so it binds large fragments too weakly. A star marks what is adsorbed. Each fragment is alone in its cell on a clean face, where a film that grows is crowded and rough. Energies are electronic, with no zero-point energy unless they say so. The slab is Mo84, with its lowest 42 atoms held, in a cell of 1.20 nm² by 25 Å, with a dipole correction. Its k-mesh is 2×2 shifted for structures and 3×3 shifted for energies, which are extrapolated from a Gaussian smearing of 0.2 eV. Each energy had a search for lower electronic states. rev-vdW-DF2's also tested for a magnet, and the other methods have spin only where it found one. Wavenumbers are with the slab held still, so by the reduced mass the stretch of a bond to one of its atoms is too low, by up to about half where that atom is much the lighter. Reactants and products are each at their lowest found, and apart, from runs that aren't among those timed here. Atoms count as bonded within 1.22 times the sum of their covalent radii plus 0.1 Å, and hollows of different stacking aren't told apart.", "search": "The learned potential PET-MAD began 18 scans and 40 guesses with the bonds half made, and refined the lowest, which it also tried at 24 other places. Another learned potential climbed from 32 copies of the lowest tops. DFT tried 1 of the lowest paths, and a lower one may exist. Moves between sites and conformers are taken to be faster than the step. One calculator jumped between all these structures, which is the likely cause of any warning on its trajectory's energy.", "known_errors": ["Against 15 barriers of small molecules on Ru, Rh, Ir and NiAl, derived from measurements (three are those of functionals that match molecular beams, one of them RPBE), the mean absolute error was 0.41 eV (46% of the mean size) in rev-vdW-DF2, 0.50 (55%) in r²SCAN+rVV10, 0.35 (39%) in optB88-vdW and 0.16 (18%) in RPBE. On average rev-vdW-DF2 put the 7 from the gas 0.56 eV (77%) too low, the 5 splittings on the surface 0.29 eV (31%) too low and the 3 recombinations 0.28 eV (22%) too high. In rev-vdW-DF2, 29 differences between them of over 0.2 eV (0.87 on average) were 58% off, and 86% had the right sign. So rev-vdW-DF2 missed our pass mark (0.2 eV and 25%, with differences under 50% off and 85% right in sign). RPBE met it. Trends between faces are barely tested. No measured case had a halogen, a precursor or a large ligand, or was on Mo or a silicide.", "A random 162 steps were searched again on PET-MAD alone, about three times as hard and from another seed. In rev-vdW-DF2 its top was over 0.1 eV lower (about 14% of a typical barrier) in 24, and that much higher in 11. Only 10 of the lower ones were converged saddles that lead to the products, and those were at most 0.5 eV lower.", "As a test of the program alone, VASP made r²SCAN+rVV10 single points on the same structures for 1099 steps of smaller fragments without spin. Its barriers differed from our DFT code's by a mean 0.004 eV (0.6% of their mean size), and by at most 0.03."], "outcome": "The top is a saddle that was converged on DFT's forces, with a negative curvature along its mode. DFT relaxations from its two sides gave the structures before and after it. Those could stop at 0.05 eV/Å, so either may be a shelf and no true minimum.", "top_above_the_reactants_eV": {"rev-vdW-DF2": 1.15, "r²SCAN+rVV10": 1.18, "optB88-vdW": 1.26, "RPBE": 1.14, "range": "0.12 eV, 10% of their mean size (0.11 eV without RPBE)"}, "reaction_energy_eV": {"rev-vdW-DF2": 0.62, "r²SCAN+rVV10": 0.6, "optB88-vdW": 0.68, "RPBE": 0.52, "range": "0.16 eV, 26% of their mean size (0.08 eV without RPBE)", "signs": "agree"}, "rates": {"about": "By transition-state theory, at kT/h over the highest in free energy of the top and the two sides, with no tunnelling, diffusion or count of equivalent paths. Where two fragments meet, a constant is per site, and is to be multiplied by both coverages. The adsorbate's atoms vibrate harmonically on a rigid slab, with imaginary modes and those under 50 cm⁻¹ raised to that, which understates the entropy of what is loosely bound.", "°C": [200, 300, 400], "forward": {"rev-vdW-DF2_zero_point_change_to_the_top_eV": -0.16, "rev-vdW-DF2_prefactor_over_the_top_at_300_°C_per_s": "1.9e+12", "log10_rate_constant_per_s": {"rev-vdW-DF2": [1.7, 3.6, 4.9], "r²SCAN+rVV10": [1.5, 3.4, 4.7], "optB88-vdW": [0.6, 2.6, 4.1], "RPBE": [1.9, 3.7, 5.0], "range": [1.3, 1.1, 0.9], "range_without_RPBE": [1.1, 1.0, 0.8]}}, "backward": {"rev-vdW-DF2_zero_point_change_to_the_top_eV": -0.15, "rev-vdW-DF2_prefactor_over_the_top_at_300_°C_per_s": "2.0e+12", "log10_rate_constant_per_s": {"rev-vdW-DF2": [8.2, 8.9, 9.4], "r²SCAN+rVV10": [7.7, 8.5, 9.1], "optB88-vdW": [7.8, 8.6, 9.1], "RPBE": [7.3, 8.2, 8.8], "range": [0.9, 0.7, 0.6], "range_without_RPBE": [0.5, 0.4, 0.3]}}}, "in_rev-vdW-DF2": {"apart": {"tmm*": "C to 1 Mo (×3); C to 2 Mo", "O*": "O to 4 Mo", "CH2C(CH)CH2*": "C to 2 Mo (×3); C to 1 Mo", "OH*": "O to 2 Mo"}, "along_the_path": {"before": {"eV_against_the_top_on_the_structures_mesh": -1.05, "parting_C1–H3_Å": 1.1, "forming_H3–O11_Å": 2.46, "bonded": "C to 2 Mo (×3); C to 1 Mo; O to 2 Mo"}, "top": {"eV_against_the_top_on_the_structures_mesh": 0.0, "parting_C1–H3_Å": 1.53, "forming_H3–O11_Å": 1.19, "bonded": "C to 2 Mo (×3); H to 1 Mo; C to 1 Mo; O to 2 Mo"}, "after": {"eV_against_the_top_on_the_structures_mesh": -0.23, "parting_C1–H3_Å": 2.38, "forming_H3–O11_Å": 0.99, "bonded": "C to 2 Mo (×3); H to 1 Mo; C to 1 Mo; O to 2 Mo"}}, "at_the_top": {"bonds_to_the_slab_Å": {"C1–Mo(s)": [2.08, 2.4], "H2–Mo(s)": [2.05], "C4–Mo(s)": [2.37, 2.57], "C5–Mo(s)": [2.19], "C8–Mo(s)": [2.33, 2.42], "O11–Mo(s)": [2.02, 2.12]}, "own_bonds_Å": {"C1–H2": 1.16, "C1–C4": 1.46, "C4–C5": 1.44, "C4–C8": 1.49, "H3–O11": 1.19}, "bader_charge_e": -1.98, "bader_charges_e": {"C1": -0.6, "C4": -0.13, "C5": -0.28, "C8": -0.37, "O11": -1.11}, "work_function_eV": {"clean": 4.27, "with_it": 4.19}, "d_band_centre_of_the_bonded_atoms_when_clean_eV": -0.13, "largest_move_of_a_slab_atom_Å": 0.2, "wavenumbers_cm-1": "1304i 145 177 201 277 308 309 382 388 473 504 520 543 561 610 691 772 841 923 967 1036 1126 1152 1231 1244 1310 1367 1388 2413 2861 2954 2994 3075", "structure_Å": "C1 0.00 0.00 1.38; H2 -0.62 -0.85 1.86; H3 -0.66 1.38 1.41; C4 1.39 -0.23 1.73; C5 2.29 0.79 2.21; H6 3.17 0.45 2.77; H7 1.84 1.72 2.58; C8 1.78 -1.67 1.68; H9 1.03 -2.29 2.22; H10 2.80 -1.85 2.06; O11 -1.25 2.40 1.20; Mo(s) 1.15 -0.91 -0.52; Mo(s) -1.55 -0.47 0.07; Mo(s) 2.87 1.12 0.12; Mo(s) 1.98 -3.32 0.05; Mo(s) -2.24 2.01 -0.63; Mo(s) -0.51 3.89 0.07"}}, "run_times": ["a search for a fragment's poses with the learned potential PET-MAD (94 atoms): 404 s on 16 vCPUs (AMD EPYC).", "a search for a step's saddles with the learned potential PET-MAD (95 atoms): 1,451 s on 16 vCPUs (Intel Xeon).", "rev-vdW-DF2 search for a saddle and its ends in our DFT code, with the learned potential PET-MAD choosing the steps (95 atoms): 776 s on 16 vCPUs (Intel Xeon).", "rev-vdW-DF2 relaxation of a slab in our DFT code (84 atoms): 71 s on 16 vCPUs (Intel Xeon).", "rev-vdW-DF2 single point on a slab in our DFT code, with a search for lower electronic states, 3 runs (84 to 95 atoms): 55 to 929 s each on 16 vCPUs (AMD EPYC, Intel Xeon).", "r²SCAN+rVV10 single point on a slab in our DFT code, with a search for lower electronic states, 2 runs (84 to 95 atoms): 183 to 235 s each on 16 vCPUs (AMD EPYC).", "optB88-vdW single point on a slab in our DFT code, with a search for lower electronic states, 2 runs (84 to 95 atoms): 81 to 197 s each on 16 vCPUs (Intel Xeon).", "RPBE single point on a slab in our DFT code, with a search for lower electronic states, 2 runs (84 to 95 atoms): 87 to 168 s each on 16 vCPUs (AMD EPYC, Intel Xeon).", "searches for saddles and their ends with a learned potential, and not DFT (95 atoms): 26 s on one shared H100.", "rev-vdW-DF2 force constants of an adsorbate by finite differences in our DFT code, 2 runs (95 atoms): 813 to 1,044 s each on 16 vCPUs (AMD EPYC)."]}